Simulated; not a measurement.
{"step": "Sc(acac)* → Sc* + acac*", "abbreviations": {"acac": "acetylacetonate, C5H7O2"}, "face": "Al₃Sc(111)", "about": "Part of a network of reactions for the thermal atomic layer deposition of Al3Sc on itself. The slab was cut from the crystal at rev-vdW-DF2's lattice (a = 4.094 Å), and is 7.3 Å thick, with its lowest 50% of atoms held and Al and Sc outermost. In rev-vdW-DF2 it had the lowest surface energy of 9 endings of 5 low-index faces that aren't polar, each in its smallest cell, at chemical potentials midway between those of the film's equilibria with its two neighbouring solids. In rev-vdW-DF2's tests of this slab with Cl, CO and an adatom, a finer k-mesh than the energies' moved an energy of adsorption by up to 0.03 eV (2.3%), a wider cell (where the site was the same) by 0.04 eV (2.8%), and more held layers by 0.11 eV (7.6%), where the percentages are of those energies' mean size.", "method": "Plane-wave PAW DFT in our DFT code. rev-vdW-DF2 made the structures and vibrations, from starts that learned potentials proposed, and r²SCAN+rVV10, optB88-vdW and RPBE are single points on those structures. optB88-vdW is close kin to rev-vdW-DF2, so their agreement shows little, and RPBE has no dispersion, so it binds large fragments too weakly. A star marks what is adsorbed. Each fragment is alone in its cell on a clean face, where a film that grows is crowded and rough. Energies are electronic, with no zero-point energy unless they say so. The slab is Al48Sc16, with its lowest 32 atoms held, in a cell of 1.16 nm² by 25 Å, with a dipole correction. Its k-mesh is 2×2 shifted for structures and 3×3 shifted for energies, which are extrapolated from a Gaussian smearing of 0.2 eV. Each energy had a search for lower electronic states. rev-vdW-DF2's also tested for a magnet, and the other methods have spin only where it found one. Wavenumbers are with the slab held still, so by the reduced mass the stretch of a bond to one of its atoms is too low, by up to about half where that atom is much the lighter. Reactants and products are each at their lowest found, and apart, from runs that aren't among those timed here. Atoms count as bonded within 1.22 times the sum of their covalent radii plus 0.1 Å, and hollows of different stacking aren't told apart.", "search": "The learned potential PET-MAD began 32 scans, and refined the lowest, which it also tried at 24 other places. Another learned potential climbed from 32 copies of the lowest tops. DFT tried 4 of the lowest paths, and a lower one may exist. Moves between sites and conformers are taken to be faster than the step. One calculator jumped between all these structures, which is the likely cause of any warning on its trajectory's energy.", "known_errors": ["Against 15 barriers of small molecules on Ru, Rh, Ir and NiAl, derived from measurements (three are those of functionals that match molecular beams, one of them RPBE), the mean absolute error was 0.41 eV (46% of the mean size) in rev-vdW-DF2, 0.50 (55%) in r²SCAN+rVV10, 0.35 (39%) in optB88-vdW and 0.16 (18%) in RPBE. On average rev-vdW-DF2 put the 7 from the gas 0.56 eV (77%) too low, the 5 splittings on the surface 0.29 eV (31%) too low and the 3 recombinations 0.28 eV (22%) too high. In rev-vdW-DF2, 29 differences between them of over 0.2 eV (0.87 on average) were 58% off, and 86% had the right sign. So rev-vdW-DF2 missed our pass mark (0.2 eV and 25%, with differences under 50% off and 85% right in sign). RPBE met it. Trends between faces are barely tested. No measured case had a halogen, a precursor or a large ligand, or was on Mo or a silicide.", "In all 26 whole reactions that were checked against tabulated enthalpies (of metal halides, carbonyls and RuO₄), all four methods put the way from the gaseous precursor to the film too far uphill, by a mean 1.6 to 1.9 eV a molecule (47% to 57% of the mean size). Their spread doesn't show this error, and how it's shared among the steps is unknown.", "A random 162 steps were searched again on PET-MAD alone, about three times as hard and from another seed. In rev-vdW-DF2 its top was over 0.1 eV lower (about 14% of a typical barrier) in 24, and that much higher in 11. Only 10 of the lower ones were converged saddles that lead to the products, and those were at most 0.5 eV lower.", "As a test of the program alone, VASP made r²SCAN+rVV10 single points on the same structures for 1099 steps of smaller fragments without spin. Its barriers differed from our DFT code's by a mean 0.004 eV (0.6% of their mean size), and by at most 0.03."], "outcome": "The top is a saddle that was converged on DFT's forces, with a negative curvature along its mode. DFT relaxations from its two sides gave the structures before and after it. Those could stop at 0.05 eV/Å, so either may be a shelf and no true minimum.", "top_above_the_reactants_eV": {"rev-vdW-DF2": 1.82, "r²SCAN+rVV10": 2.01, "optB88-vdW": 1.81, "RPBE": 2.52, "range": "0.71 eV, 35% of their mean size (0.20 eV without RPBE)"}, "reaction_energy_eV": {"rev-vdW-DF2": 1.34, "r²SCAN+rVV10": 1.44, "optB88-vdW": 1.34, "RPBE": 1.9, "range": "0.56 eV, 37% of their mean size (0.10 eV without RPBE)", "signs": "agree"}, "rates": {"about": "By transition-state theory, at kT/h over the highest in free energy of the top and the two sides, with no tunnelling, diffusion or count of equivalent paths. Where two fragments meet, a constant is per site, and is to be multiplied by both coverages. The adsorbate's atoms vibrate harmonically on a rigid slab, with imaginary modes and those under 50 cm⁻¹ raised to that, which understates the entropy of what is loosely bound.", "°C": [200, 300, 400], "forward": {"rev-vdW-DF2_zero_point_change_to_the_top_eV": -0.06, "rev-vdW-DF2_prefactor_over_the_top_at_300_°C_per_s": "2.3e+12", "log10_rate_constant_per_s": {"rev-vdW-DF2": [-6.4, -3.1, -0.8], "r²SCAN+rVV10": [-8.4, -4.8, -2.2], "optB88-vdW": [-6.2, -3.0, -0.6], "RPBE": [-13.9, -9.2, -6.0], "range": [7.7, 6.2, 5.4], "range_without_RPBE": [2.2, 1.8, 1.6]}}, "backward": {"rev-vdW-DF2_zero_point_change_to_the_top_eV": -0.05, "rev-vdW-DF2_prefactor_over_the_top_at_300_°C_per_s": "3.9e+12", "log10_rate_constant_per_s": {"rev-vdW-DF2": [7.9, 8.7, 9.3], "r²SCAN+rVV10": [7.0, 8.0, 8.7], "optB88-vdW": [8.1, 8.9, 9.5], "RPBE": [6.4, 7.5, 8.3], "range": [1.7, 1.4, 1.2], "range_without_RPBE": [1.1, 0.9, 0.8]}}}, "in_rev-vdW-DF2": {"apart": {"Sc(acac)*": "Sc to 3 Al and 1 Sc; O to 1 Sc", "Sc*": "Sc to 3 Al", "acac*": "O to 1 Al and 1 Sc (×2)"}, "along_the_path": {"before": {"eV_against_the_top_on_the_structures_mesh": -0.89, "parting_Sc1–C6_Å": 2.35, "bonded": "Sc to 3 Al and 1 Sc; C to 1 Sc; O to 1 Al and 1 Sc (×2)"}, "top": {"eV_against_the_top_on_the_structures_mesh": 0.0, "parting_Sc1–C6_Å": 3.76, "bonded": "Sc to 3 Al; O to 1 Al and 1 Sc (×2)"}, "after": {"eV_against_the_top_on_the_structures_mesh": -0.13, "parting_Sc1–C6_Å": 4.67, "bonded": "Sc to 3 Al; O to 1 Al and 1 Sc (×2)"}}, "at_the_top": {"bonds_to_the_slab_Å": {"Sc1–Al(s)": [2.72, 2.74, 2.74], "O7–Al(s)": [1.93], "O7–Sc(s)": [2.2], "O15–Al(s)": [1.94], "O15–Sc(s)": [2.19]}, "own_bonds_Å": {"C2–C6": 1.49, "C6–O7": 1.35, "C6–C8": 1.4, "C8–C10": 1.39, "C10–C11": 1.49, "C10–O15": 1.34}, "bader_charge_e": -0.77, "bader_charges_e": {"Sc1": 0.85, "C2": 0.01, "C6": 0.49, "O7": -1.39, "C8": -0.04, "C10": 0.57, "C11": 0.02, "O15": -1.38}, "work_function_eV": {"clean": 4.43, "with_it": 3.12}, "d_band_centre_of_the_bonded_atoms_when_clean_eV": 1.95, "largest_move_of_a_slab_atom_Å": 0.31, "wavenumbers_cm-1": "80i 46 77 100 115 119 135 160 177 191 209 222 235 274 362 397 431 493 529 617 783 873 902 969 986 995 1005 1125 1220 1272 1327 1347 1354 1401 1402 1417 1441 1508 2874 2890 2909 2921 3022 3031 3077", "structure_Å": "Sc1 0.00 0.00 1.88; C2 2.48 2.72 3.33; H3 2.20 2.51 4.37; H4 2.77 1.79 2.82; H5 3.38 3.36 3.32; C6 1.37 3.42 2.61; O7 1.63 3.74 1.32; C8 0.28 4.00 3.27; H9 0.27 3.91 4.36; C10 -0.76 4.73 2.69; C11 -1.76 5.51 3.46; H12 -1.77 6.56 3.12; H13 -2.78 5.12 3.27; H14 -1.54 5.49 4.53; O15 -0.97 4.65 1.36; Al(s) -0.03 -1.91 -0.10; Al(s) -1.62 0.89 -0.15; Al(s) 1.53 0.81 -0.23; Sc(s) -0.02 3.29 -0.07; Al(s) 2.95 3.26 -0.01; Al(s) -1.52 5.90 -0.01"}}, "run_times": ["a search for a fragment's poses with the learned potential PET-MAD (79 atoms): 631 s on 16 vCPUs (AMD EPYC).", "a search for a step's saddles with the learned potential PET-MAD (79 atoms): 2,357 s on 16 vCPUs (AMD EPYC).", "rev-vdW-DF2 search for a saddle and its ends in our DFT code, with the learned potential PET-MAD choosing the steps, 2 runs (79 atoms): 566 to 752 s each on 16 vCPUs (AMD EPYC).", "rev-vdW-DF2 relaxation of a slab in our DFT code (64 atoms): 17 s on 16 vCPUs (AMD EPYC).", "rev-vdW-DF2 single point on a slab in our DFT code, with a search for lower electronic states, 3 runs (64 to 79 atoms): 14 to 1,453 s each on 16 vCPUs (AMD EPYC, Intel Xeon).", "r²SCAN+rVV10 single point on a slab in our DFT code, with a search for lower electronic states, 2 runs (64 to 79 atoms): 59 to 128 s each on 16 vCPUs (AMD EPYC).", "optB88-vdW single point on a slab in our DFT code, with a search for lower electronic states, 2 runs (64 to 79 atoms): 23 to 50 s each on 16 vCPUs (AMD EPYC).", "RPBE single point on a slab in our DFT code, with a search for lower electronic states, 2 runs (64 to 79 atoms): 12 to 21 s each on 16 vCPUs (AMD EPYC).", "searches for saddles and their ends with a learned potential, and not DFT (79 atoms): 23 s on one shared H100.", "rev-vdW-DF2 force constants of an adsorbate by finite differences in our DFT code, 3 runs (79 atoms): 213 to 443 s each on 16 vCPUs (AMD EPYC, Intel Xeon)."]}